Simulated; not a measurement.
{"formula": "Mg2HgZnSe4", "space_group": "I-42m", "property": "infrared spectrum", "method": {"name": "r²SCAN+rVV10, from the harmonic vibrations at Γ and the Born charges, with the response to a field in r²SCAN", "program": "dft", "known_error": "In our tests of r²SCAN on 200 measured infrared and Raman lines of 41 crystals, half of the frequencies were within 1.6% and nine in ten within 7%, soft ones worst, but no intensity was compared with a measurement."}, "notes": ["By symmetry, the optical modes are 2A1 + 2B1, seen in Raman spectra alone; 4B2 + 6E, seen in both Raman and infrared spectra; and A2, seen in neither.", "Only a few kinds of bond are examined in naming a mode's motion, so it may also stretch others.", "The lines are at their harmonic, transverse frequencies. Stability away from Γ wasn't calculated. Intensities are areas, averaged over directions and for a mole of the formula as it's written. A relative one has the largest as 100, and is null where symmetry forbids the line. Brackets give the direction of the field that is absorbed. Only the main shares of the kinetic energy are given.", "The values leave out spin–orbit coupling.", "The remaining notes are on the crystal's structure and ground state.", "The gap in r²SCAN+rVV10 is typically 20 to 30% too narrow, by our tests.", "With spin–orbit coupling a gap in r²SCAN+rVV10 is usually too narrow, so it needn't be nearer the real one than the gap without."], "structure": {"cell": {"a": 5.936, "c": 11.681}, "sites": [["Mg", "4d", 0, 0.5, 0.25], ["Hg", "2a", 0, 0, 0], ["Zn", "2b", 0, 0, 0.5], ["Se", "8i", 0.2338, 0.2338, 0.3747]], "relaxed_in": "r²SCAN+rVV10", "starting_structure": "a calculated one from the Alexandria database"}, "values": {"infrared_active_lines": 10, "strongest_line_cm-1": 286, "its_intensity_km_per_mol": 638, "total_intensity_km_per_mol": 1868, "highest_polar_longitudinal_frequency_cm-1": 330, "lines": [{"frequency_cm-1": 40, "symmetry": "B2 (∥ c)", "relative_intensity": 1, "raman_active": true, "kinetic_energy": "Hg 52%, Se 24%, Zn 23%"}, {"frequency_cm-1": 45, "symmetry": "E (⊥ c)", "relative_intensity": 3, "raman_active": true, "kinetic_energy": "Hg 43%, Se 43%"}, {"frequency_cm-1": 89, "symmetry": "E (⊥ c)", "relative_intensity": 0, "raman_active": true, "kinetic_energy": "Se 49%, Zn 37%"}, {"frequency_cm-1": 96, "symmetry": "B1", "relative_intensity": null, "raman_active": true, "kinetic_energy": "Se 70%, Mg 30%"}, {"frequency_cm-1": 149, "symmetry": "E (⊥ c)", "relative_intensity": 26, "raman_active": true, "kinetic_energy": "Se 76%, Hg 20%"}, {"frequency_cm-1": 153, "symmetry": "B2 (∥ c)", "relative_intensity": 19, "raman_active": true, "kinetic_energy": "Se 65%, Zn 19%, Hg 16%"}, {"frequency_cm-1": 165, "symmetry": "A2", "relative_intensity": null, "raman_active": false, "kinetic_energy": "Se 100%"}, {"frequency_cm-1": 166, "symmetry": "A1", "relative_intensity": null, "raman_active": true, "kinetic_energy": "Se 100%"}, {"frequency_cm-1": 183, "symmetry": "A1", "relative_intensity": null, "raman_active": true, "kinetic_energy": "Se 100%"}, {"frequency_cm-1": 197, "symmetry": "E (⊥ c)", "relative_intensity": 48, "raman_active": true, "kinetic_energy": "Zn 52%, Se 46%", "motion": "stretches Zn–Se"}, {"frequency_cm-1": 214, "symmetry": "B2 (∥ c)", "relative_intensity": 8, "raman_active": true, "kinetic_energy": "Se 52%, Zn 47%", "motion": "stretches Zn–Se"}, {"frequency_cm-1": 276, "symmetry": "B1", "relative_intensity": null, "raman_active": true, "kinetic_energy": "Mg 70%, Se 30%", "motion": "stretches Mg–Se"}, {"frequency_cm-1": 286, "symmetry": "E (⊥ c)", "relative_intensity": 100, "raman_active": true, "kinetic_energy": "Mg 76%, Se 24%", "motion": "stretches Mg–Se"}, {"frequency_cm-1": 288, "symmetry": "E (⊥ c)", "relative_intensity": 11, "raman_active": true, "kinetic_energy": "Mg 88%", "motion": "stretches Mg–Se"}, {"frequency_cm-1": 292, "symmetry": "B2 (∥ c)", "relative_intensity": 77, "raman_active": true, "kinetic_energy": "Mg 90%", "motion": "stretches Mg–Se"}]}, "ground_state": {"method": "r²SCAN+rVV10", "program": "dft", "energy_above_hull_meV_per_atom": 29, "magnetic_order": "none"}, "notes_on_the_results": {"notes": ["The Born charges, as means over directions and each element's atoms, are 1.92 for Mg, 2.55 for Hg, 2.09 for Zn and −2.12 for Se."]}, "run_times": {"this_property": ["r²SCAN+rVV10 finite-difference Γ-point phonons with their ground state (8 atoms, 75 k-points): 41 s on 16 vCPUs (AMD EPYC).", "r²SCAN DFPT permittivity and Born charges with their ground state (8 atoms, 75 k-points, 7×7×7 k-mesh for the density and further k-points of its own for the field's response): 94 s on 4 vCPUs (AMD EPYC).", "Together these used 17 vCPU-minutes."]}}